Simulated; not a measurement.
{"material": "amorphous Sc₀.₈Al₀.₂O₁.₅ on GaN", "family": "amorphous insulators on GaN and silicon carbide", "design": {"channel": "GaN", "host": "Sc", "guest": "Al", "share": 0.2, "nitrogen": 0}, "what": "one periodic stack of amorphous Sc₀.₈Al₀.₂O₁.₅ and GaN(0001), with two interfaces", "formula": "Al9Ga120Sc37H18N120O78", "method": "Quenched from the melt with the learned potential PET-MAD, and partly relaxed in r²SCAN with the channel's inner planes held. The barriers use this stack's line-up, HSE06 edges for the channel, and dielectric-dependent PBE0 edges for the vibrating glass. The channel is two mirrored halves, whose backs are capped with hydrogen and face each other across a gap.", "check_against_measurements": {"summary": "Barriers for holes were compared with 18 photoemission values from three groups, mostly of simple oxides on GaN. A change of insulator within one group's values was 0.63 eV off, against 1.03 eV for predicting no change, but among the metal oxides alone it was hardly better than predicting no change. Barriers for electrons failed the same check (1.6 eV off, no better than no change), and oxynitrides, the interface's own dipole and the other properties are unchecked.", "properties": {"barrier for holes": {"bar": "missed, with an error in a change of 0.63 eV, where 0.5 was allowed and predicting no change gives 1.03", "least_change_taken_as_resolved": "0.65 eV"}}, "failed": {"barrier for electrons": "an error in a change of 1.63 eV, against a bar of 0.50 and 1.60 for predicting no change"}}, "caveats": ["The hybrid's gaps of these glasses can miss those of real films by about 2 eV either way. Silica's is 9.9 eV against a measured 8.9 (Afanas'ev and Stesmans, 2000), and MgO's barriers on GaN are 2.3 eV for holes and 0.1 for electrons, against a measured 1.2 and 2.8 (Supardan and colleagues, 2019)."], "caution": "Some of these results are doubtful; see the notes after them.", "quench_ps": 13.8, "barriers_ev": {"electrons": 2.014, "holes": 0.868}, "r2scan_gap_at_one_k_point_ev": 2.303, "largest_force_left_ev_angstrom": 0.066, "structure_from_learned_potential": {"lattice_angstrom": [[9.567, 5.524, 0.0], [-9.567, 5.524, 0.0], [0.0, 0.0, 46.458]], "sites_fractional": [["Ga", 0.0075, 0.5071, 0.6028], ["Ga", 0.169, 0.8393, 0.6019], ["Ga", 0.998, 0.005, 0.6033], ["Ga", 0.1705, 0.3379, 0.6054], ["Ga", 0.3308, 0.6697, 0.6054], ["Ga", 0.3345, 0.1691, 0.6034], ["Ga", 0.5009, 0.5039, 0.6047], ["Ga", 0.6695, 0.839, 0.6033], ["Ga", 0.4988, 0.0034, 0.6033], ["Ga", 0.6674, 0.3371, 0.6041], ["Ga", 0.834, 0.6693, 0.6044], ["Ga", 0.8348, 0.1678, 0.6048], ["N", 0.1705, 0.6727, 0.5889], ["N", 0.3351, 0.0052, 0.5887], ["N", 0.1683, 0.1705, 0.5902], ["N", 0.3355, 0.5056, 0.5908], ["N", 0.499, 0.835, 0.5913], ["N", 0.5016, 0.3378, 0.5908], ["N", 0.6672, 0.669, 0.5904], ["N", 0.8333, 0.0042, 0.5888], ["N", 0.6688, 0.1711, 0.5906], ["N", 0.8353, 0.5023, 0.5905], ["N", 0.9989, 0.8368, 0.5907], ["N", 0.0024, 0.3358, 0.5914], ["Ga", 0.1679, 0.6675, 0.5475], ["Ga", 0.3338, 0.0009, 0.5474], ["Ga", 0.1669, 0.1674, 0.5483], ["Ga", 0.3334, 0.5007, 0.5486], ["Ga", 0.4995, 0.8331, 0.5486], ["Ga", 0.5001, 0.3339, 0.5483], ["Ga", 0.6665, 0.6667, 0.5483], ["Ga", 0.8334, 0.0008, 0.5476], ["Ga", 0.6673, 0.1674, 0.5484], ["Ga", 0.8334, 0.5003, 0.5482], ["Ga", 0.9994, 0.8337, 0.5482], ["Ga", 0.0004, 0.3332, 0.5486], ["N", 0.0, 0.5, 0.5343], ["N", 0.1667, 0.8333, 0.5343], ["N", 0.0, 0.0, 0.5343], ["N", 0.1667, 0.3333, 0.5343], ["N", 0.3333, 0.6667, 0.5343], ["N", 0.3333, 0.1667, 0.5343], ["N", 0.5, 0.5, 0.5343], ["N", 0.6667, 0.8333, 0.5343], ["N", 0.5, 0.0, 0.5343], ["N", 0.6667, 0.3333, 0.5343], ["N", 0.8333, 0.6667, 0.5343], ["N", 0.8333, 0.1667, 0.5343], ["Ga", 0.0, 0.5, 0.4921], ["Ga", 0.1667, 0.8333, 0.4921], ["Ga", 0.0, 0.0, 0.4921], ["Ga", 0.1667, 0.3333, 0.4921], ["Ga", 0.3333, 0.6667, 0.4921], ["Ga", 0.3333, 0.1667, 0.4921], ["Ga", 0.5, 0.5, 0.4921], ["Ga", 0.6667, 0.8333, 0.4921], ["Ga", 0.5, 0.0, 0.4921], ["Ga", 0.6667, 0.3333, 0.4921], ["Ga", 0.8333, 0.6667, 0.4921], ["Ga", 0.8333, 0.1667, 0.4921], ["N", 0.1667, 0.6667, 0.4784], ["N", 0.3333, 1.0, 0.4784], ["N", 0.1667, 0.1667, 0.4784], ["N", 0.3333, 0.5, 0.4784], ["N", 0.5, 0.8333, 0.4784], ["N", 0.5, 0.3333, 0.4784], ["N", 0.6667, 0.6667, 0.4784], ["N", 0.8333, 1.0, 0.4784], ["N", 0.6667, 0.1667, 0.4784], ["N", 0.8333, 0.5, 0.4784], ["N", 0.0, 0.8333, 0.4784], ["N", 1.0, 0.3333, 0.4784], ["Ga", 0.1667, 0.6667, 0.4362], ["Ga", 0.3333, 1.0, 0.4362], ["Ga", 0.1667, 0.1667, 0.4362], ["Ga", 0.3333, 0.5, 0.4362], ["Ga", 0.5, 0.8333, 0.4362], ["Ga", 0.5, 0.3333, 0.4362], ["Ga", 0.6667, 0.6667, 0.4362], ["Ga", 0.8333, 1.0, 0.4362], ["Ga", 0.6667, 0.1667, 0.4362], ["Ga", 0.8333, 0.5, 0.4362], ["Ga", 0.0, 0.8333, 0.4362], ["Ga", 1.0, 0.3333, 0.4362], ["N", 0.0, 0.5, 0.4224], ["N", 0.1667, 0.8333, 0.4224], ["N", 0.0, 0.0, 0.4224], ["N", 0.1667, 0.3333, 0.4224], ["N", 0.3333, 0.6667, 0.4224], ["N", 0.3333, 0.1667, 0.4224], ["N", 0.5, 0.5, 0.4224], ["N", 0.6667, 0.8333, 0.4224], ["N", 0.5, 0.0, 0.4224], ["N", 0.6667, 0.3333, 0.4224], ["N", 0.8333, 0.6667, 0.4224], ["N", 0.8333, 0.1667, 0.4224], ["Ga", 0.0, 0.5, 0.3803], ["Ga", 0.1667, 0.8333, 0.3803], ["Ga", 0.0, 0.0, 0.3803], ["Ga", 0.1667, 0.3333, 0.3803], ["Ga", 0.3333, 0.6667, 0.3803], ["Ga", 0.3333, 0.1667, 0.3803], ["Ga", 0.5, 0.5, 0.3803], ["Ga", 0.6667, 0.8333, 0.3803], ["Ga", 0.5, 0.0, 0.3803], ["Ga", 0.6667, 0.3333, 0.3803], ["Ga", 0.8333, 0.6667, 0.3803], ["Ga", 0.8333, 0.1667, 0.3803], ["N", 0.1667, 0.6667, 0.3665], ["N", 0.3333, 1.0, 0.3665], ["N", 0.1667, 0.1667, 0.3665], ["N", 0.3333, 0.5, 0.3665], ["N", 0.5, 0.8333, 0.3665], ["N", 0.5, 0.3333, 0.3665], ["N", 0.6667, 0.6667, 0.3665], ["N", 0.8333, 1.0, 0.3665], ["N", 0.6667, 0.1667, 0.3665], ["N", 0.8333, 0.5, 0.3665], ["N", 0.0, 0.8333, 0.3665], ["N", 1.0, 0.3333, 0.3665], ["H", 0.3333, 1.0, 0.3446], ["H", 0.1667, 0.1667, 0.3446], ["H", 0.3333, 0.5, 0.3446], ["H", 0.5, 0.8333, 0.3446], ["H", 0.6667, 0.6667, 0.3446], ["H", 0.6667, 0.1667, 0.3446], ["H", 0.8333, 0.5, 0.3446], ["H", 0.0, 0.8333, 0.3446], ["H", 1.0, 0.3333, 0.3446], ["Ga", 0.0008, 0.4977, 0.002], ["Ga", 0.1708, 0.8279, 0.9969], ["Ga", 0.0002, 0.9952, 0.0073], ["Ga", 0.1714, 0.3295, 0.0012], ["Ga", 0.3329, 0.6621, 0.9992], ["Ga", 0.3353, 0.1615, 0.9991], ["Ga", 0.5012, 0.4938, 0.9989], ["Ga", 0.6634, 0.8242, 0.0002], ["Ga", 0.4957, 0.9903, 0.9999], ["Ga", 0.6651, 0.3275, 0.9991], ["Ga", 0.8325, 0.6583, 0.9971], ["Ga", 0.829, 0.1593, 0.0024], ["N", 0.1681, 0.6638, 0.0142], ["N", 0.3305, 0.9938, 0.0135], ["N", 0.1683, 0.1614, 0.0144], ["N", 0.336, 0.4971, 0.0136], ["N", 0.4998, 0.8279, 0.0144], ["N", 0.499, 0.3286, 0.0139], ["N", 0.6692, 0.6604, 0.013], ["N", 0.8315, 0.9923, 0.0146], ["N", 0.6622, 0.1598, 0.0139], ["N", 0.8315, 0.4942, 0.0138], ["N", 0.0009, 0.8267, 0.0118], ["N", 0.0007, 0.3276, 0.0139], ["Ga", 0.1677, 0.6669, 0.0558], ["Ga", 0.3328, 0.999, 0.0553], ["Ga", 0.1689, 0.1677, 0.0568], ["Ga", 0.3347, 0.5008, 0.0556], ["Ga", 0.4997, 0.8327, 0.0559], ["Ga", 0.5001, 0.3331, 0.0555], ["Ga", 0.667, 0.6651, 0.0552], ["Ga", 0.8314, 0.9986, 0.057], ["Ga", 0.665, 0.1661, 0.0559], ["Ga", 0.8324, 0.499, 0.0556], ["Ga", 0.0004, 0.8296, 0.0557], ["Ga", 0.0004, 0.333, 0.0561], ["N", 0.0, 0.5, 0.0697], ["N", 0.1667, 0.8333, 0.0697], ["N", 0.0, 0.0, 0.0697], ["N", 0.1667, 0.3333, 0.0697], ["N", 0.3333, 0.6667, 0.0697], ["N", 0.3333, 0.1667, 0.0697], ["N", 0.5, 0.5, 0.0697], ["N", 0.6667, 0.8333, 0.0697], ["N", 0.5, 0.0, 0.0697], ["N", 0.6667, 0.3333, 0.0697], ["N", 0.8333, 0.6667, 0.0697], ["N", 0.8333, 0.1667, 0.0697], ["Ga", 0.0, 0.5, 0.1118], ["Ga", 0.1667, 0.8333, 0.1118], ["Ga", 0.0, 0.0, 0.1118], ["Ga", 0.1667, 0.3333, 0.1118], ["Ga", 0.3333, 0.6667, 0.1118], ["Ga", 0.3333, 0.1667, 0.1118], ["Ga", 0.5, 0.5, 0.1118], ["Ga", 0.6667, 0.8333, 0.1118], ["Ga", 0.5, 0.0, 0.1118], ["Ga", 0.6667, 0.3333, 0.1118], ["Ga", 0.8333, 0.6667, 0.1118], ["Ga", 0.8333, 0.1667, 0.1118], ["N", 0.1667, 0.6667, 0.1256], ["N", 0.3333, 1.0, 0.1256], ["N", 0.1667, 0.1667, 0.1256], ["N", 0.3333, 0.5, 0.1256], ["N", 0.5, 0.8333, 0.1256], ["N", 0.5, 0.3333, 0.1256], ["N", 0.6667, 0.6667, 0.1256], ["N", 0.8333, 1.0, 0.1256], ["N", 0.6667, 0.1667, 0.1256], ["N", 0.8333, 0.5, 0.1256], ["N", 0.0, 0.8333, 0.1256], ["N", 1.0, 0.3333, 0.1256], ["Ga", 0.1667, 0.6667, 0.1677], ["Ga", 0.3333, 1.0, 0.1677], ["Ga", 0.1667, 0.1667, 0.1677], ["Ga", 0.3333, 0.5, 0.1677], ["Ga", 0.5, 0.8333, 0.1677], ["Ga", 0.5, 0.3333, 0.1677], ["Ga", 0.6667, 0.6667, 0.1677], ["Ga", 0.8333, 1.0, 0.1677], ["Ga", 0.6667, 0.1667, 0.1677], ["Ga", 0.8333, 0.5, 0.1677], ["Ga", 0.0, 0.8333, 0.1677], ["Ga", 1.0, 0.3333, 0.1677], ["N", 0.0, 0.5, 0.1815], ["N", 0.1667, 0.8333, 0.1815], ["N", 0.0, 0.0, 0.1815], ["N", 0.1667, 0.3333, 0.1815], ["N", 0.3333, 0.6667, 0.1815], ["N", 0.3333, 0.1667, 0.1815], ["N", 0.5, 0.5, 0.1815], ["N", 0.6667, 0.8333, 0.1815], ["N", 0.5, 0.0, 0.1815], ["N", 0.6667, 0.3333, 0.1815], ["N", 0.8333, 0.6667, 0.1815], ["N", 0.8333, 0.1667, 0.1815], ["Ga", 0.0, 0.5, 0.2236], ["Ga", 0.1667, 0.8333, 0.2236], ["Ga", 0.0, 0.0, 0.2236], ["Ga", 0.1667, 0.3333, 0.2236], ["Ga", 0.3333, 0.6667, 0.2236], ["Ga", 0.3333, 0.1667, 0.2236], ["Ga", 0.5, 0.5, 0.2236], ["Ga", 0.6667, 0.8333, 0.2236], ["Ga", 0.5, 0.0, 0.2236], ["Ga", 0.6667, 0.3333, 0.2236], ["Ga", 0.8333, 0.6667, 0.2236], ["Ga", 0.8333, 0.1667, 0.2236], ["N", 0.1667, 0.6667, 0.2374], ["N", 0.3333, 1.0, 0.2374], ["N", 0.1667, 0.1667, 0.2374], ["N", 0.3333, 0.5, 0.2374], ["N", 0.5, 0.8333, 0.2374], ["N", 0.5, 0.3333, 0.2374], ["N", 0.6667, 0.6667, 0.2374], ["N", 0.8333, 1.0, 0.2374], ["N", 0.6667, 0.1667, 0.2374], ["N", 0.8333, 0.5, 0.2374], ["N", 0.0, 0.8333, 0.2374], ["N", 1.0, 0.3333, 0.2374], ["H", 0.3333, 1.0, 0.2594], ["H", 0.1667, 0.1667, 0.2594], ["H", 0.3333, 0.5, 0.2594], ["H", 0.5, 0.8333, 0.2594], ["H", 0.6667, 0.6667, 0.2594], ["H", 0.6667, 0.1667, 0.2594], ["H", 0.8333, 0.5, 0.2594], ["H", 0.0, 0.8333, 0.2594], ["H", 1.0, 0.3333, 0.2594], ["O", 0.412, 0.3406, 0.8549], ["O", 0.8428, 0.6348, 0.9579], ["O", 0.5048, 0.5101, 0.6455], ["O", 0.3693, 0.1724, 0.7561], ["Sc", 0.7798, 0.015, 0.8336], ["O", 0.6995, 0.0378, 0.6919], ["Sc", 0.1838, 0.3264, 0.7205], ["Sc", 0.5043, 0.8803, 0.7055], ["O", 0.478, 0.153, 0.6885], ["O", 0.9839, 0.779, 0.8782], ["O", 0.3618, 0.494, 0.9082], ["O", 0.4902, 0.0242, 0.6426], ["O", 0.8313, 0.3649, 0.6965], ["O", 0.1253, 0.956, 0.7423], ["Sc", 0.796, 0.8324, 0.8857], ["O", 0.3594, 0.9853, 0.9045], ["Sc", 0.1623, 0.1628, 0.6652], ["Sc", 0.4869, 0.9181, 0.7774], ["O", 0.3216, 0.5275, 0.7148], ["O", 0.0238, 0.1887, 0.6945], ["O", 0.346, 0.6726, 0.96], ["O", 0.8363, 0.1764, 0.8647], ["O", 0.8882, 0.7278, 0.817], ["Sc", 0.509, 0.5302, 0.8731], ["Sc", 0.4917, 0.1434, 0.9374], ["O", 0.3198, 0.3125, 0.6917], ["O", 0.1925, 0.6856, 0.9108], ["Sc", 0.8681, 0.2011, 0.7128], ["Al", 0.1847, 0.7127, 0.6619], ["Sc", 0.7586, 0.2872, 0.886], ["O", 0.9491, 0.6635, 0.7426], ["O", 0.2884, 0.2188, 0.8026], ["O", 0.6732, 0.344, 0.6457], ["Sc", 0.863, 0.5093, 0.6626], ["O", 0.9902, 0.0364, 0.6422], ["O", 0.645, 0.316, 0.9599], ["Sc", 0.348, 0.5218, 0.6675], ["O", 0.6498, 0.1184, 0.9124], ["O", 0.3013, 0.6533, 0.6461], ["Al", 0.4393, 0.2069, 0.7922], ["Sc", 0.5004, 0.656, 0.9362], ["O", 0.8308, 0.1479, 0.9629], ["O", 0.3687, 0.8427, 0.8547], ["O", 0.0393, 0.6633, 0.6889], ["O", 0.6564, 0.8206, 0.961], ["O", 0.6847, 0.5342, 0.8564], ["O", 0.5728, 0.2162, 0.8646], ["O", 0.5296, 0.7161, 0.6878], ["Al", 0.6348, 0.366, 0.8403], ["O", 0.6549, 0.8766, 0.865], ["O", 0.1684, 0.3119, 0.9616], ["O", 0.8071, 0.8157, 0.7558], ["O", 0.202, 0.3488, 0.6446], ["Sc", 0.3334, 0.0442, 0.7231], ["O", 0.0292, 0.3334, 0.9074], ["Al", 0.331, 0.8062, 0.9389], ["O", 0.1758, 0.7994, 0.958], ["Sc", 0.0032, 0.2689, 0.7746], ["Sc", 0.9036, 0.6153, 0.8487], ["O", 0.1999, 0.1732, 0.9014], ["O", 0.3327, 0.1608, 0.6436], ["Sc", 0.528, 0.6244, 0.7235], ["Sc", 0.244, 0.6288, 0.8271], ["O", 0.4908, 0.8268, 0.9167], ["O", 0.4769, 0.973, 0.9601], ["O", 0.3599, 0.5569, 0.849], ["Sc", 0.6547, 0.1635, 0.6647], ["O", 0.4275, 0.0437, 0.8017], ["Sc", 0.6914, 0.6956, 0.6675], ["O", 0.6652, 0.9325, 0.7951], ["O", 0.8116, 0.1426, 0.6444], ["O", 0.4916, 0.3081, 0.9134], ["O", 0.0683, 0.9745, 0.7948], ["O", 0.338, 0.1634, 0.9599], ["O", 0.6485, 0.6507, 0.9072], ["O", 0.8311, 0.4721, 0.9108], ["O", 0.5908, 0.3423, 0.8047], ["O", 0.5654, 0.8128, 0.7431], ["O", 0.1974, 0.8531, 0.6408], ["Sc", 0.9708, 0.3425, 0.8381], ["O", 0.1302, 0.7651, 0.832], ["Sc", 0.0457, 0.9109, 0.8351], ["Sc", 0.697, 0.9892, 0.937], ["O", 0.8193, 0.4019, 0.8444], ["Sc", 0.1971, 0.8237, 0.8789], ["Al", 0.8322, 0.9979, 0.6623], ["O", 0.0234, 0.3802, 0.7372], ["Sc", 0.0011, 0.3175, 0.9482], ["O", 0.8934, 0.1888, 0.809], ["Al", 0.1881, 0.1042, 0.7705], ["Sc", 0.1979, 0.4943, 0.8871], ["Sc", 0.2724, 0.3553, 0.8286], ["Al", 0.3315, 0.0037, 0.6623], ["O", 0.8345, 0.1011, 0.75], ["O", 0.3268, 0.7802, 0.7983], ["O", 0.0298, 0.5477, 0.6418], ["Sc", 0.001, 0.6247, 0.9352], ["O", 0.0925, 0.5429, 0.8582], ["O", 0.8519, 0.9907, 0.912], ["Sc", 0.5269, 0.9487, 0.8825], ["O", 0.5036, 0.493, 0.9588], ["O", 0.1886, 0.0003, 0.6873], ["Sc", 0.0136, 0.1519, 0.8868], ["Sc", 0.4995, 0.3442, 0.6742], ["Al", 0.3089, 0.9065, 0.8246], ["Sc", 0.9435, 0.7865, 0.7749], ["O", 0.1411, 0.4337, 0.8059], ["O", 0.8538, 0.8699, 0.6881], ["Sc", 0.9763, 0.5286, 0.7226], ["O", 0.7, 0.8511, 0.6422], ["O", 0.6154, 0.5285, 0.6982], ["Sc", 0.6736, 0.4808, 0.9332], ["O", 0.1393, 0.2242, 0.7574], ["O", 0.9321, 0.988, 0.8545], ["O", 0.3249, 0.8529, 0.686], ["O", 0.1234, 0.3069, 0.8577], ["O", 0.8204, 0.649, 0.6444], ["Al", 0.7354, 0.9213, 0.7608], ["Sc", 0.3171, 0.3044, 0.9335], ["Sc", 0.3671, 0.1685, 0.8785], ["O", 0.2528, 0.0071, 0.8506], ["O", 0.4491, 0.9681, 0.7383], ["O", 0.0068, 0.4888, 0.9623], ["Sc", 0.0093, 0.8472, 0.7081]]}, "structure_after_r2scan": {"lattice_angstrom": [[9.567, 5.524, 0.0], [-9.567, 5.524, 0.0], [0.0, 0.0, 46.458]], "sites_fractional": [["Ga", 0.0083, 0.5087, 0.6027], ["Ga", 0.17, 0.8408, 0.6019], ["Ga", 0.9988, 0.0074, 0.6038], ["Ga", 0.1723, 0.3401, 0.606], ["Ga", 0.3316, 0.6706, 0.6056], ["Ga", 0.335, 0.1703, 0.6037], ["Ga", 0.5017, 0.5057, 0.6049], ["Ga", 0.6707, 0.8405, 0.6031], ["Ga", 0.4997, 0.0052, 0.6036], ["Ga", 0.6683, 0.3385, 0.604], ["Ga", 0.835, 0.6708, 0.6043], ["Ga", 0.8353, 0.1692, 0.6045], ["N", 0.1718, 0.6743, 0.5889], ["N", 0.3362, 0.007, 0.5887], ["N", 0.1692, 0.1724, 0.5904], ["N", 0.3366, 0.5073, 0.5909], ["N", 0.4997, 0.8366, 0.5914], ["N", 0.5023, 0.3393, 0.591], ["N", 0.6682, 0.6703, 0.5904], ["N", 0.8344, 0.0057, 0.5887], ["N", 0.6692, 0.1724, 0.5904], ["N", 0.8363, 0.5039, 0.5904], ["N", 1.0, 0.839, 0.5908], ["N", 0.0038, 0.3375, 0.5915], ["Ga", 0.1681, 0.6677, 0.5476], ["Ga", 0.3341, 0.0013, 0.5475], ["Ga", 0.1671, 0.1677, 0.5485], ["Ga", 0.3337, 0.501, 0.5487], ["Ga", 0.4993, 0.8333, 0.5487], ["Ga", 0.5002, 0.3342, 0.5485], ["Ga", 0.6667, 0.6668, 0.5484], ["Ga", 0.8336, 0.0009, 0.5476], ["Ga", 0.6673, 0.1675, 0.5484], ["Ga", 0.8336, 0.5004, 0.5483], ["Ga", 0.9996, 0.8342, 0.5484], ["Ga", 0.0008, 0.3333, 0.5488], ["N", 0.0, 0.5, 0.5343], ["N", 0.1667, 0.8333, 0.5343], ["N", 0.0, 0.0, 0.5343], ["N", 0.1667, 0.3333, 0.5343], ["N", 0.3333, 0.6667, 0.5343], ["N", 0.3333, 0.1667, 0.5343], ["N", 0.5, 0.5, 0.5343], ["N", 0.6667, 0.8333, 0.5343], ["N", 0.5, 0.0, 0.5343], ["N", 0.6667, 0.3333, 0.5343], ["N", 0.8333, 0.6667, 0.5343], ["N", 0.8333, 0.1667, 0.5343], ["Ga", 0.0, 0.5, 0.4921], ["Ga", 0.1667, 0.8333, 0.4921], ["Ga", 0.0, 0.0, 0.4921], ["Ga", 0.1667, 0.3333, 0.4921], ["Ga", 0.3333, 0.6667, 0.4921], ["Ga", 0.3333, 0.1667, 0.4921], ["Ga", 0.5, 0.5, 0.4921], ["Ga", 0.6667, 0.8333, 0.4921], ["Ga", 0.5, 0.0, 0.4921], ["Ga", 0.6667, 0.3333, 0.4921], ["Ga", 0.8333, 0.6667, 0.4921], ["Ga", 0.8333, 0.1667, 0.4921], ["N", 0.1667, 0.6667, 0.4784], ["N", 0.3333, 1.0, 0.4784], ["N", 0.1667, 0.1667, 0.4784], ["N", 0.3333, 0.5, 0.4784], ["N", 0.5, 0.8333, 0.4784], ["N", 0.5, 0.3333, 0.4784], ["N", 0.6667, 0.6667, 0.4784], ["N", 0.8333, 1.0, 0.4784], ["N", 0.6667, 0.1667, 0.4784], ["N", 0.8333, 0.5, 0.4784], ["N", 0.0, 0.8333, 0.4784], ["N", 1.0, 0.3333, 0.4784], ["Ga", 0.1667, 0.6667, 0.4362], ["Ga", 0.3333, 1.0, 0.4362], ["Ga", 0.1667, 0.1667, 0.4362], ["Ga", 0.3333, 0.5, 0.4362], ["Ga", 0.5, 0.8333, 0.4362], ["Ga", 0.5, 0.3333, 0.4362], ["Ga", 0.6667, 0.6667, 0.4362], ["Ga", 0.8333, 1.0, 0.4362], ["Ga", 0.6667, 0.1667, 0.4362], ["Ga", 0.8333, 0.5, 0.4362], ["Ga", 0.0, 0.8333, 0.4362], ["Ga", 1.0, 0.3333, 0.4362], ["N", 0.0, 0.5, 0.4224], ["N", 0.1667, 0.8333, 0.4224], ["N", 0.0, 0.0, 0.4224], ["N", 0.1667, 0.3333, 0.4224], ["N", 0.3333, 0.6667, 0.4224], ["N", 0.3333, 0.1667, 0.4224], ["N", 0.5, 0.5, 0.4224], ["N", 0.6667, 0.8333, 0.4224], ["N", 0.5, 0.0, 0.4224], ["N", 0.6667, 0.3333, 0.4224], ["N", 0.8333, 0.6667, 0.4224], ["N", 0.8333, 0.1667, 0.4224], ["Ga", 0.0, 0.5, 0.3803], ["Ga", 0.1667, 0.8333, 0.3803], ["Ga", 0.0, 0.0, 0.3803], ["Ga", 0.1667, 0.3333, 0.3803], ["Ga", 0.3333, 0.6667, 0.3803], ["Ga", 0.3333, 0.1667, 0.3803], ["Ga", 0.5, 0.5, 0.3803], ["Ga", 0.6667, 0.8333, 0.3803], ["Ga", 0.5, 0.0, 0.3803], ["Ga", 0.6667, 0.3333, 0.3803], ["Ga", 0.8333, 0.6667, 0.3803], ["Ga", 0.8333, 0.1667, 0.3803], ["N", 0.1667, 0.6667, 0.3665], ["N", 0.3333, 1.0, 0.3665], ["N", 0.1667, 0.1667, 0.3665], ["N", 0.3333, 0.5, 0.3665], ["N", 0.5, 0.8333, 0.3665], ["N", 0.5, 0.3333, 0.3665], ["N", 0.6667, 0.6667, 0.3665], ["N", 0.8333, 1.0, 0.3665], ["N", 0.6667, 0.1667, 0.3665], ["N", 0.8333, 0.5, 0.3665], ["N", 0.0, 0.8333, 0.3665], ["N", 1.0, 0.3333, 0.3665], ["H", 0.3333, 1.0, 0.3446], ["H", 0.1667, 0.1667, 0.3446], ["H", 0.3333, 0.5, 0.3446], ["H", 0.5, 0.8333, 0.3446], ["H", 0.6667, 0.6667, 0.3446], ["H", 0.6667, 0.1667, 0.3446], ["H", 0.8333, 0.5, 0.3446], ["H", 0.0, 0.8333, 0.3446], ["H", 1.0, 0.3333, 0.3446], ["Ga", 0.9987, 0.4982, 0.0017], ["Ga", 0.1683, 0.8277, 0.9971], ["Ga", 0.9986, 0.9954, 0.0067], ["Ga", 0.1694, 0.3297, 0.001], ["Ga", 0.331, 0.662, 0.9995], ["Ga", 0.333, 0.1619, 0.9988], ["Ga", 0.4988, 0.4938, 0.9987], ["Ga", 0.6614, 0.8247, 0.9997], ["Ga", 0.4932, 0.9904, 0.9996], ["Ga", 0.6624, 0.3273, 0.9985], ["Ga", 0.8301, 0.658, 0.997], ["Ga", 0.8267, 0.1591, 0.0021], ["N", 0.166, 0.6636, 0.0142], ["N", 0.3286, 0.9943, 0.0134], ["N", 0.1664, 0.1618, 0.0143], ["N", 0.3342, 0.497, 0.0136], ["N", 0.498, 0.8284, 0.0143], ["N", 0.4972, 0.3289, 0.0138], ["N", 0.667, 0.6609, 0.0128], ["N", 0.8299, 0.9926, 0.0143], ["N", 0.6602, 0.1598, 0.0136], ["N", 0.8294, 0.494, 0.0136], ["N", 0.9988, 0.8266, 0.0118], ["N", 0.9986, 0.3278, 0.0136], ["Ga", 0.1674, 0.6669, 0.0557], ["Ga", 0.3326, 0.9992, 0.0552], ["Ga", 0.1688, 0.1677, 0.0566], ["Ga", 0.3346, 0.5008, 0.0555], ["Ga", 0.4994, 0.833, 0.0557], ["Ga", 0.5, 0.3333, 0.0553], ["Ga", 0.6667, 0.6654, 0.055], ["Ga", 0.8312, 0.9987, 0.0568], ["Ga", 0.6645, 0.1661, 0.0556], ["Ga", 0.8319, 0.4988, 0.0554], ["Ga", 0.0, 0.8297, 0.0555], ["Ga", 0.0002, 0.3333, 0.0559], ["N", 0.0, 0.5, 0.0697], ["N", 0.1667, 0.8333, 0.0697], ["N", 0.0, 0.0, 0.0697], ["N", 0.1667, 0.3333, 0.0697], ["N", 0.3333, 0.6667, 0.0697], ["N", 0.3333, 0.1667, 0.0697], ["N", 0.5, 0.5, 0.0697], ["N", 0.6667, 0.8333, 0.0697], ["N", 0.5, 0.0, 0.0697], ["N", 0.6667, 0.3333, 0.0697], ["N", 0.8333, 0.6667, 0.0697], ["N", 0.8333, 0.1667, 0.0697], ["Ga", 0.0, 0.5, 0.1118], ["Ga", 0.1667, 0.8333, 0.1118], ["Ga", 0.0, 0.0, 0.1118], ["Ga", 0.1667, 0.3333, 0.1118], ["Ga", 0.3333, 0.6667, 0.1118], ["Ga", 0.3333, 0.1667, 0.1118], ["Ga", 0.5, 0.5, 0.1118], ["Ga", 0.6667, 0.8333, 0.1118], ["Ga", 0.5, 0.0, 0.1118], ["Ga", 0.6667, 0.3333, 0.1118], ["Ga", 0.8333, 0.6667, 0.1118], ["Ga", 0.8333, 0.1667, 0.1118], ["N", 0.1667, 0.6667, 0.1256], ["N", 0.3333, 1.0, 0.1256], ["N", 0.1667, 0.1667, 0.1256], ["N", 0.3333, 0.5, 0.1256], ["N", 0.5, 0.8333, 0.1256], ["N", 0.5, 0.3333, 0.1256], ["N", 0.6667, 0.6667, 0.1256], ["N", 0.8333, 1.0, 0.1256], ["N", 0.6667, 0.1667, 0.1256], ["N", 0.8333, 0.5, 0.1256], ["N", 0.0, 0.8333, 0.1256], ["N", 1.0, 0.3333, 0.1256], ["Ga", 0.1667, 0.6667, 0.1677], ["Ga", 0.3333, 1.0, 0.1677], ["Ga", 0.1667, 0.1667, 0.1677], ["Ga", 0.3333, 0.5, 0.1677], ["Ga", 0.5, 0.8333, 0.1677], ["Ga", 0.5, 0.3333, 0.1677], ["Ga", 0.6667, 0.6667, 0.1677], ["Ga", 0.8333, 1.0, 0.1677], ["Ga", 0.6667, 0.1667, 0.1677], ["Ga", 0.8333, 0.5, 0.1677], ["Ga", 0.0, 0.8333, 0.1677], ["Ga", 1.0, 0.3333, 0.1677], ["N", 0.0, 0.5, 0.1815], ["N", 0.1667, 0.8333, 0.1815], ["N", 0.0, 0.0, 0.1815], ["N", 0.1667, 0.3333, 0.1815], ["N", 0.3333, 0.6667, 0.1815], ["N", 0.3333, 0.1667, 0.1815], ["N", 0.5, 0.5, 0.1815], ["N", 0.6667, 0.8333, 0.1815], ["N", 0.5, 0.0, 0.1815], ["N", 0.6667, 0.3333, 0.1815], ["N", 0.8333, 0.6667, 0.1815], ["N", 0.8333, 0.1667, 0.1815], ["Ga", 0.0, 0.5, 0.2236], ["Ga", 0.1667, 0.8333, 0.2236], ["Ga", 0.0, 0.0, 0.2236], ["Ga", 0.1667, 0.3333, 0.2236], ["Ga", 0.3333, 0.6667, 0.2236], ["Ga", 0.3333, 0.1667, 0.2236], ["Ga", 0.5, 0.5, 0.2236], ["Ga", 0.6667, 0.8333, 0.2236], ["Ga", 0.5, 0.0, 0.2236], ["Ga", 0.6667, 0.3333, 0.2236], ["Ga", 0.8333, 0.6667, 0.2236], ["Ga", 0.8333, 0.1667, 0.2236], ["N", 0.1667, 0.6667, 0.2374], ["N", 0.3333, 1.0, 0.2374], ["N", 0.1667, 0.1667, 0.2374], ["N", 0.3333, 0.5, 0.2374], ["N", 0.5, 0.8333, 0.2374], ["N", 0.5, 0.3333, 0.2374], ["N", 0.6667, 0.6667, 0.2374], ["N", 0.8333, 1.0, 0.2374], ["N", 0.6667, 0.1667, 0.2374], ["N", 0.8333, 0.5, 0.2374], ["N", 0.0, 0.8333, 0.2374], ["N", 1.0, 0.3333, 0.2374], ["H", 0.3333, 1.0, 0.2594], ["H", 0.1667, 0.1667, 0.2594], ["H", 0.3333, 0.5, 0.2594], ["H", 0.5, 0.8333, 0.2594], ["H", 0.6667, 0.6667, 0.2594], ["H", 0.6667, 0.1667, 0.2594], ["H", 0.8333, 0.5, 0.2594], ["H", 0.0, 0.8333, 0.2594], ["H", 1.0, 0.3333, 0.2594], ["O", 0.4049, 0.3473, 0.8547], ["O", 0.8372, 0.6346, 0.9577], ["O", 0.5081, 0.5151, 0.6456], ["O", 0.3564, 0.1738, 0.7573], ["Sc", 0.7735, 0.0163, 0.8337], ["O", 0.7044, 0.041, 0.6914], ["Sc", 0.1906, 0.3372, 0.7213], ["Sc", 0.503, 0.8872, 0.7053], ["O", 0.4794, 0.1565, 0.6887], ["O", 0.9743, 0.7817, 0.8775], ["O", 0.3548, 0.4963, 0.9079], ["O", 0.4924, 0.03, 0.6426], ["O", 0.8304, 0.3663, 0.6961], ["O", 0.1145, 0.9591, 0.7421], ["Sc", 0.793, 0.8325, 0.8856], ["O", 0.3518, 0.9917, 0.9036], ["Sc", 0.1635, 0.1689, 0.6657], ["Sc", 0.4787, 0.9222, 0.7768], ["O", 0.3363, 0.5354, 0.7158], ["O", 0.0307, 0.1992, 0.6951], ["O", 0.3395, 0.6699, 0.9603], ["O", 0.8265, 0.1782, 0.8644], ["O", 0.8831, 0.7278, 0.8152], ["Sc", 0.5003, 0.5371, 0.8727], ["Sc", 0.4824, 0.1417, 0.9368], ["O", 0.3229, 0.3158, 0.6922], ["O", 0.1862, 0.6881, 0.9106], ["Sc", 0.8709, 0.2038, 0.7131], ["Al", 0.1866, 0.7148, 0.6618], ["Sc", 0.7462, 0.288, 0.8855], ["O", 0.9412, 0.6702, 0.7409], ["O", 0.2682, 0.2086, 0.8041], ["O", 0.6763, 0.3474, 0.6453], ["Sc", 0.8655, 0.5124, 0.6625], ["O", 0.9905, 0.0424, 0.6424], ["O", 0.6393, 0.3153, 0.9595], ["Sc", 0.3559, 0.5295, 0.669], ["O", 0.6402, 0.1168, 0.9115], ["O", 0.3035, 0.6549, 0.6463], ["Al", 0.4238, 0.2064, 0.7934], ["Sc", 0.4953, 0.6567, 0.9361], ["O", 0.8259, 0.1482, 0.9626], ["O", 0.3588, 0.8438, 0.8549], ["O", 0.0408, 0.6641, 0.689], ["O", 0.6516, 0.8226, 0.9607], ["O", 0.6785, 0.5431, 0.8558], ["O", 0.5634, 0.2241, 0.8641], ["O", 0.5381, 0.7264, 0.6885], ["Al", 0.6239, 0.3736, 0.8401], ["O", 0.648, 0.8755, 0.8653], ["O", 0.1646, 0.3138, 0.9614], ["O", 0.7656, 0.7902, 0.7546], ["O", 0.2082, 0.3544, 0.6449], ["Sc", 0.3308, 0.0557, 0.7233], ["O", 0.0236, 0.3351, 0.9074], ["Al", 0.3231, 0.8018, 0.9395], ["O", 0.17, 0.798, 0.9581], ["Sc", 0.9982, 0.2721, 0.7748], ["Sc", 0.8973, 0.6178, 0.8481], ["O", 0.194, 0.1784, 0.9011], ["O", 0.3332, 0.1634, 0.6438], ["Sc", 0.5484, 0.645, 0.725], ["Sc", 0.2325, 0.6306, 0.8268], ["O", 0.4806, 0.825, 0.9168], ["O", 0.4699, 0.9722, 0.9598], ["O", 0.3476, 0.5595, 0.8492], ["Sc", 0.6575, 0.1689, 0.665], ["O", 0.419, 0.0463, 0.802], ["Sc", 0.6942, 0.6995, 0.6674], ["O", 0.6574, 0.9356, 0.7953], ["O", 0.811, 0.1454, 0.6439], ["O", 0.4852, 0.3091, 0.9134], ["O", 0.0357, 0.9767, 0.7929], ["O", 0.3317, 0.1642, 0.9597], ["O", 0.6414, 0.6523, 0.9071], ["O", 0.8237, 0.4737, 0.9102], ["O", 0.5743, 0.3475, 0.8046], ["O", 0.5559, 0.8244, 0.7434], ["O", 0.1988, 0.8554, 0.6407], ["Sc", 0.9597, 0.3437, 0.838], ["O", 0.1225, 0.7688, 0.8314], ["Sc", 0.0377, 0.9145, 0.8332], ["Sc", 0.692, 0.9913, 0.9365], ["O", 0.8077, 0.4045, 0.8436], ["Sc", 0.1895, 0.8295, 0.879], ["Al", 0.8296, 0.0004, 0.6622], ["O", 0.0207, 0.385, 0.7373], ["Sc", 0.9966, 0.318, 0.9481], ["O", 0.8873, 0.1901, 0.8092], ["Al", 0.1731, 0.1033, 0.7706], ["Sc", 0.1898, 0.4979, 0.8869], ["Sc", 0.2609, 0.3572, 0.8288], ["Al", 0.3329, 0.0066, 0.6624], ["O", 0.8336, 0.0994, 0.7502], ["O", 0.3203, 0.7837, 0.7982], ["O", 0.0316, 0.551, 0.6415], ["Sc", 0.9935, 0.624, 0.9349], ["O", 0.0813, 0.545, 0.8579], ["O", 0.846, 0.9919, 0.9118], ["Sc", 0.5187, 0.9446, 0.8826], ["O", 0.4984, 0.4936, 0.9586], ["O", 0.1906, 0.0032, 0.6872], ["Sc", 0.0062, 0.154, 0.8867], ["Sc", 0.5024, 0.3493, 0.6746], ["Al", 0.302, 0.9085, 0.8247], ["Sc", 0.9228, 0.7856, 0.7732], ["O", 0.1328, 0.4354, 0.8059], ["O", 0.8571, 0.8734, 0.6876], ["Sc", 0.9696, 0.5298, 0.7228], ["O", 0.701, 0.8533, 0.6419], ["O", 0.6192, 0.5347, 0.698], ["Sc", 0.6664, 0.481, 0.933], ["O", 0.1379, 0.233, 0.7576], ["O", 0.9254, 0.9895, 0.8543], ["O", 0.3253, 0.8538, 0.6852], ["O", 0.1128, 0.3087, 0.8575], ["O", 0.8224, 0.6511, 0.6442], ["Al", 0.7252, 0.9219, 0.7613], ["Sc", 0.3116, 0.3074, 0.9332], ["Sc", 0.3599, 0.172, 0.8781], ["O", 0.243, 0.0086, 0.8501], ["O", 0.4429, 0.9764, 0.7378], ["O", 0.0006, 0.4886, 0.9619], ["Sc", 0.0119, 0.8479, 0.7069]]}, "definitions": "The barrier for holes is the channel's valence edge less the insulator's, and that for electrons is the insulator's conduction edge less the channel's. By our own rule, the glass's valence edge passes over one filled level for every 20 anions, which in oxides usually puts it 0.2 to 0.7 eV under the highest, and with nitrogen can put it further. Its conduction edge passes over up to as many empty levels that are spread over fewer than ten atoms.", "notes_on_the_results": {"known_limit": "Against 12 measured cases on GaN and SiC, ten of this method's conduction edges were within about 0.8 eV, as often high as low. MgO's was about 3 eV too low, and that of an oxide of Al and Ti 1.5 eV too high. So a change in the barrier for electrons between insulators was no better than predicting none. "}, "run_times": ["r²SCAN and HSE06 on the channel's crystal (4 atoms): 11 s on 16 vCPUs (Intel Xeon).", "melt, quench and vibrations of the glass with PET-MAD, 6 runs (110 atoms): 2,242 to 2,596 s each on 4 vCPUs (AMD EPYC).", "r²SCAN relaxation of the glass in the DFT code, 6 runs (110 atoms): 73 to 520 s each on 16 vCPUs (AMD EPYC, Intel Xeon).", "levels of the glass in the DFT code, once with HSE06 and twice with dielectric-dependent PBE0, 6 runs (110 atoms): 226 to 497 s each on 16 vCPUs (AMD EPYC, Intel Xeon).", "melt and quench of the insulator on the channel with PET-MAD, 10 runs (292 atoms): 612 to 1,667 s each on 16 vCPUs (AMD EPYC, Intel Xeon).", "r²SCAN relaxation of the stack in the DFT code, 10 runs (382 atoms): 312 to 623 s each on 16 vCPUs (AMD EPYC, Intel Xeon)."]}